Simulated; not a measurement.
{"formula": "La3Pd2Ge4", "space_group": "C2/m", "property": "relaxed structure and formation energy", "method": {"name": "r²SCAN", "program": "dft", "known_error": "On alloys and other crystals with few anions or none in our tests, it missed measured formation enthalpies by 0.05 eV per atom and volumes by 1.5% on average. Its competing phases and elements may have used any of our builds. Put on one zero, their energies agreed within 0.13 meV per atom in nine of ten, but about one magnetic run in fifty ended in another state."}, "notes": ["A learned potential took the relaxation's first steps, and DFT finished it. No distortion of lower symmetry was looked for, except any that an order of spins or orbitals brings, so the crystal may be unstable against one.", "The hull is built from a list of measured and predicted phases of these elements, in the same method. Most of those were relaxed by a learned potential and then loosely by DFT, which in a few left the potential's cell as it was.", "In our tests the cohesive energies of 22 transition metals missed by 0.4 eV per atom on average, and a compound carries its elements' errors in proportion.", "The states at the Fermi level are averaged over about 0.1 eV.", "A label such as La1 counts that element's sites, in the structure's order.", "The formation energy is relative to double hcp La, fcc Pd (ferromagnetic in r²SCAN, unlike the real metal; the moments lower that metal by about 10 meV per Pd atom) and diamond Ge.", "Our list of phases has no other structure of this formula, so none was compared."], "structure": {"cell": {"a": 11.464, "b": 4.339, "c": 8.606, "beta": 101.47}, "sites": [["La", "2a", 0, 0, 0], ["La", "4i", 0.3351, 0, 0.3353], ["Pd", "4i", 0.3915, 0, 0.7206], ["Ge", "4i", 0.0526, 0, 0.385], ["Ge", "4i", 0.2775, 0, 0.9357]], "relaxed_in": "r²SCAN", "before_relaxation": {"source": "a calculated one from the Alexandria database", "space_group": "C2/m", "cell": {"a": 11.437, "b": 4.379, "c": 8.618, "beta": 102.35}, "sites": [["La", "2a", 0, 0, 0], ["La", "4i", 0.3339, 0, 0.3369], ["Pd", "4i", 0.3945, 0, 0.7232], ["Ge", "4i", 0.053, 0, 0.3855], ["Ge", "4i", 0.2732, 0, 0.9322]]}}, "values": {"formation_energy_eV_per_atom": -0.991, "energy_above_hull_meV_per_atom": 1, "cohesive_energy_eV_per_atom": 4.94, "band_gap_eV": 0.0, "states_at_fermi_level_per_eV_per_atom": 0.5, "unenhanced_sommerfeld_coefficient_mJ_per_K2_per_mol_of_atoms": 1.17, "density_g_per_cm3": 7.28, "volume_Å3_per_atom": 23.31, "magnetic_order": "none", "dimensions_of_bonding": 3, "is_polar": false, "nearest_neighbours_Å": {"Pd–Ge": 2.47, "La–Ge": 3.25, "La–Pd": 3.25}, "neighbours": {"La1": "8 Ge (2 at 3.25, 4 at 3.31 and 2 at 3.34 Å) and 4 Pd at 3.29 Å", "La2": "4 Pd (1 at 3.25, 1 at 3.26 and 2 at 3.35 Å) and 8 Ge at 3.26 to 3.37 Å", "Pd": "3 Ge (1 at 2.47 and 2 at 2.48 Å) and 6 La at 3.25 to 3.35 Å", "Ge1": "2 Pd at 2.48 Å, 1 Ge at 2.51 Å and 6 La at 3.25 to 3.35 Å", "Ge2": "1 Pd at 2.47 Å, 2 Ge at 2.57 Å and 6 La at 3.26 to 3.37 Å"}, "lowest_mixture_of_other_formulas": [{"formula": "La2PdGe3", "space_group": "Fmmm", "share_of_atoms": 0.667, "formation_energy_eV_per_atom": -0.979, "structure_is_from": "Alexandria"}, {"formula": "LaPdGe", "space_group": "Pnma", "share_of_atoms": 0.333, "formation_energy_eV_per_atom": -1.019, "structure_is_by_analogy": true}], "energy_above_that_mixture_meV_per_atom": 1}, "notes_on_the_results": {"notes": ["The relaxed crystal is itself among the listed phases, one from Alexandria.", "No lower state came from starting with parallel or opposed spins."]}, "run_times": {"relaxation_and_ground_state": ["The learned potential PET-MAD, first guess at the structure, which DFT may not use (9 atoms): 14 s on 4 vCPUs (AMD EPYC).", "r²SCAN single point, 4 runs (9 atoms): from 13 s (162 k-points, light settings) to 19 s (48 k-points, spin-polarised) on 4 vCPUs (AMD EPYC), summing to 61 s.", "r²SCAN single point, 9 runs: from 7 s (9 atoms, 162 k-points, spin-polarised, light settings) to 50 s (18 atoms, 96 k-points, spin-polarised, light settings) on 16 vCPUs (AMD EPYC), summing to 2.6 min.", "r²SCAN relaxation (9 atoms, 200 k-points, 7 steps): 21 s on 16 vCPUs (AMD EPYC).", "r²SCAN single point with band energies (9 atoms, 225 k-points, bands at 324 k-points): 20 s on 16 vCPUs (AMD EPYC).", "Together these used 57 vCPU-minutes."]}}